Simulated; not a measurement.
{"formula": "RaSrBiFeO6", "space_group": "F-43m", "property": "relaxed structure and formation energy", "method": {"name": "r²SCAN+U (U = 2.5 eV on Fe)", "program": "dft", "known_error": "On oxides and halides with a U in our tests, it missed measured formation enthalpies by 0.03 eV per atom and volumes by 1% on average."}, "notes": ["DFT took every step of the relaxation. No distortion of lower symmetry was looked for, except any that an order of spins or orbitals brings, so the crystal may be unstable against one.", "The values with spin–orbit coupling rest on a further run, with no atom moved and the spins started along c. All the others leave it out. In our tests on four compounds of Pb, formation energies lay 0.12 eV per atom below measured enthalpies on average without the coupling, and 0.03 below with it.", "The hull is built from a list of measured and predicted phases of these elements, in the same method. Most of those were relaxed by a learned potential and then loosely by DFT, which in a few left the potential's cell as it was.", "The energies of the metals with a U, and of O₂, F₂ and Cl₂, each have a shift that is fitted to measured formation enthalpies.", "Our list of phases has no other structure of this formula, so none was compared.", "Nearly all the compounds of Ra from which the hull is built are copies of like elements' compounds, so a missing competing phase is likelier than usual.", "Radium has no stable isotope, so this crystal is radioactive.", "Its gap is called direct or indirect in the zone of the magnetic cell, which is twice as large as the crystal's primitive cell and folds its bands.", "In our tests on oxides, the gap in r²SCAN with a U missed measured ones by 0.5 eV on average, and was about as often too wide as too narrow.", "r²SCAN+U can choose the wrong magnetic order, or give one to a crystal that really has none."], "caution": "Some of these results are doubtful; see the notes after them.", "structure": {"cell": {"a": 8.248}, "sites": [["Ra", "4a", 0, 0, 0], ["Sr", "4b", 0.5, 0.5, 0.5], ["Bi", "4c", 0.25, 0.25, 0.25], ["Fe", "4d", 0.75, 0.75, 0.75], ["O", "24g", 0.5054, 0.25, 0.25]], "relaxed_in": "r²SCAN+U (U = 2.5 eV on Fe)", "before_relaxation": {"source": "a guess, made by putting other elements into another crystal's structure, with its cell estimated from like compounds, by learned potentials and a fit to DFT's volumes", "space_group": "F-43m", "cell": {"a": 8.26}, "sites": [["Ra", "4a", 0, 0, 0], ["Sr", "4b", 0.5, 0.5, 0.5], ["Bi", "4c", 0.25, 0.25, 0.25], ["Fe", "4d", 0.75, 0.75, 0.75], ["O", "24g", 0.5067, 0.25, 0.25]]}}, "values": {"formation_energy_eV_per_atom": -2.107, "energy_above_hull_meV_per_atom": 29, "band_gap_eV": 0.46, "gap_is_direct": true, "least_direct_gap_eV": 0.46, "density_g_per_cm3": 7.98, "volume_Å3_per_atom": 14.03, "magnetic_order": "antiferromagnetic", "kind_of_order_is_decided_in_this_method": true, "net_moment_μB_per_formula_unit": 0.0, "formation_energy_with_spin_orbit_eV_per_atom": -2.06, "band_gap_with_spin_orbit_eV": 0.49, "dimensions_of_bonding": 3, "is_polar": false, "nearest_neighbours_Å": {"Fe–O": 2.02, "Bi–O": 2.11, "Ra–O": 2.92, "Sr–O": 2.92}, "neighbours": {"Ra": "12 O at 2.92 Å [RaO₁₂ cuboctahedron]", "Sr": "12 O at 2.92 Å [SrO₁₂ cuboctahedron]", "Bi": "6 O at 2.11 Å [BiO₆ octahedron]", "Fe": "6 O at 2.02 Å [FeO₆ octahedron]", "O": "1 Fe at 2.02 Å, 1 Bi at 2.11 Å (Fe–O–Bi 180°), 2 Sr at 2.92 Å and 2 Ra at 2.92 Å"}, "shortest_distances_of_other_pairs_Å": {"Ra–Bi": 3.57, "Ra–Fe": 3.57, "Sr–Bi": 3.57, "Sr–Fe": 3.57}, "lowest_mixture_of_other_formulas": [{"formula": "Ra2BiFeO6", "space_group": "Fm-3m", "share_of_atoms": 0.5, "formation_energy_eV_per_atom": -2.087, "structure_is_by_analogy": true}, {"formula": "Sr2BiFeO6", "space_group": "P2_1/c", "share_of_atoms": 0.5, "formation_energy_eV_per_atom": -2.186, "structure_is_from": "Alexandria"}], "energy_above_that_mixture_meV_per_atom": 29}, "notes_on_the_results": {"notes": ["Through its 12 O, Ra shares faces with 6 Sr, 4 Bi and 4 Fe, and corners with 12 Ra. Through its 12 O, Sr shares faces with 6 Ra, 4 Bi and 4 Fe, and corners with 12 Sr. Through its 6 O, Bi shares faces with 4 Ra and 4 Sr, and corners with 6 Fe. Through its 6 O, Fe shares faces with 4 Ra and 4 Sr, and corners with 6 Bi.", "The formation energy is relative to bcc Ra, fcc Sr (ferromagnetic in r²SCAN, unlike the real metal; the moments lower that metal by about 8 meV per Sr atom), rhombohedral Bi, Fe's fitted energy and O₂'s fitted energy.", "The relaxed crystal is itself among the listed phases, one built by analogy with a form of BaSrBiFeO₆.", "In its magnetic order, a distortion strains the crystal by up to 0.2%, which is averaged out in the structure that is given.", "Occupations of the d shells' natural orbitals, out of 1 for each spin, with U = 2.5 eV on Fe: Fe, majority 1.00 × 3, 0.98, 0.97 and minority 0.25 × 2, 0.11 × 3.", "The electrons with a U may settle in several states, and this is the lowest that a search found in this cell.", "Spin–orbit coupling changes the gap by at most a third, and on average narrows the direct gaps by under a third of the least one, so the bands are taken not to be inverted by it."]}, "run_times": {"relaxation_and_ground_state": ["r²SCAN+U single point, 15 runs: from 9 s (10 atoms, 5×5×5 k-mesh, light settings) to 79 s (20 atoms, 54 k-points, spin-polarised, light settings) on 4 vCPUs (Intel Xeon), summing to 10 min.", "r²SCAN+U single point, 2 runs (20 atoms, 150 k-points, spin-polarised): 42 s to 2.3 min each on 16 vCPUs (Intel Xeon).", "r²SCAN+U search for the lowest filling of the orbitals, 2 runs (spin-polarised, light settings): 8 s (10 atoms, 16 k-points) and 17 s (20 atoms, 8 k-points) on 4 vCPUs (Intel Xeon).", "r²SCAN+U relaxation (10 atoms, 5×5×5 k-mesh, spin-polarised, 5 steps): 91 s on 4 vCPUs (Intel Xeon).", "r²SCAN+U relaxation, 2 runs (20 atoms, 64 k-points, spin-polarised, 5 steps): 77 s to 1.8 min each on 16 vCPUs (Intel Xeon).", "r²SCAN+U single point with band energies, 2 runs (20 atoms, 150 k-points, spin-polarised): 71 s (bands at 66 k-points) and 83 s (bands at 3 k-points) on 16 vCPUs (Intel Xeon).", "r²SCAN+U single point with band energies (20 atoms, 36 k-points, bands at 9 k-points, spin-polarised): 76 s on 4 vCPUs (Intel Xeon).", "r²SCAN+U+SOC single point with band energies, 2 runs (20 atoms, 36 k-points): 1.7 min (bands at 9 k-points) and 7.6 min (with a search for the band edges over many further k-points) on 16 vCPUs (Intel Xeon).", "Together these used 5.7 vCPU-hours."]}}